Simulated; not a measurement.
{"property": "core-level binding energies and their shifts (XPS)", "surface": "amorphous InGaZnO₄ with 6.9 OH per nm²", "species": "SiH(NMe2)3 (tris(dimethylamino)silane), after a reaction on the surface. It is split into C6H18N3Si (bonded to the surface's O) and H (bonded to the surface's Ga). Within the adsorbate 1 Si–H bond opened. Within the slab 1 Ga–O bond opened.", "structure_from": "r²SCAN+rVV10 in our DFT code relaxed it, after a search with a learned potential. That search was for the whole adsorbate and met this product on the way, so other products may lie lower, and the barrier to it wasn't calculated. In that functional it lies at -2.26 eV from the clean slab and the free adsorbate.", "series": ["Core levels of the products of the adsorption of the dimethylaminosilanes on amorphous InGaZnO₄ with 6.9 OH per nm², changing the number of amino groups", "Core levels of the products of the adsorption of SiH(NMe2)3 on hydroxylated amorphous oxides, changing the oxide"], "slab": "The slab was cut from a glass that the learned potential PET-MAD-S 1.6 quenched from the melt, and that r²SCAN+rVV10 relaxed to zero stress. Its lower part is held, and carries three split water molecules. That potential placed the water, and annealed the slab, and r²SCAN+rVV10 then chose among several forms. Here its cell has 55 O, 12 Zn, 12 In, 12 Ga, 33 H, Si, 6 C and 3 N in all, on 1.16 nm², which makes 0.86 of the added species per nm². This is one patch of 1.2 nm² of one glass, whose sites differ from each other and from other patches'. The clean face is metastable, as a rearranged form of a slab of 105 atoms lies about 0.4 eV lower in r²SCAN+rVV10.", "definition": "A binding energy is the energy that takes one electron out of that atom's core shell, with the other electrons relaxed and the nuclei held, as in the main line of an X-ray photoelectron spectrum (XPS). It counts from the clean face's vacuum level, with the substrate's own lines held where they are on the clean face, as spectra are aligned in practice. A measured spectrum counts from the sample's Fermi level, and so lies several eV lower, so it's the distances between the lines here, the substrate's included, that compare with one. A shift is this line less the other, so that a positive one is a higher binding energy. Its initial-state part is the change in the depth of the shell's Kohn–Sham level without a hole, and its final-state part is the rest, which is negative where the hole is better screened. Satellites, multiplets and vibrations are left out.", "method": "Plane-wave PAW DFT in VASP 6.6.1, in r²SCAN, HSE06 and PBEsol, all on that one structure, with a cutoff of 450 eV, real-space projectors, Gaussian smearing of 0.05 eV, the Γ point, and the Coulomb kernel cut off across the vacuum. The PAW files are O, Zn, In_d, Ga_d, H, Si_GW, C and N_GW. Each energy is the difference of two self-consistent total energies, with and without the hole (ΔSCF). The hole is spherical and has no spin, and the rest of the core is frozen. The runs have no spin. The electron leaves the slab. Our own classical correction turns the thin slab, with a hole in every cell, into a thick solid with one hole. It treats the hole as a charge in a layered dielectric (after Komsa and Pasquarello, Phys. Rev. Lett. 110, 095505, 2013), whose permittivity is the slab's own answer to a field in r²SCAN. With a hole the bands' fillings are held, with few or no empty bands, so VASP's warnings of too few bands and of their order are expected. The energy is minimised until a step gains under 3 meV, or for at most 16 steps (twice, if those still gain over 30), in PBEsol from the ground state's orbitals, and then in each other functional from the last one's. That aims at the state which grows out of the ground state, though where the hole pulls an empty level down, electrons can drift into it. Charges are Bader's, from critic2, and count the hole's own. They're only a rough guide to a shift, since a hole makes its atom's basin swell, and the border between two atoms of one element moves easily. So a species' gain of Bader electrons overstates what the hole draws from the slab, most of all where its atom is bonded to the surface. A bond here is a distance within about 0.4 Å of the sum of two covalent radii. For H that is 0.3 Å, so a line's fragment may be named without an H that bridges to the surface.", "scale": "The calculation gives only differences, so each functional is made to match one measured line of each element, which no shift depends on: Si 2p3/2 at 107.1 eV in SiH4 gas (our estimate from the 107.3 eV that Ozaki et al., 2016 give for Si 2p, which we take for the doublet's centre); N 1s at 405.52 eV in NH3 gas (as given by Jana and Herbert, 2023); C 1s at 290.84 eV in CH4 gas (as given by Wang and Chong, 2025); O 1s at 539.9 eV in H2O gas (as given by Ozaki et al., 2016); Ga 2p3/2 at 1116.4 eV from the Fermi level in gallium (as given by the X-Ray Data Booklet), with HSE06 made to match r²SCAN on GaMe3 gas instead; In 3d5/2 at 443.9 eV from the Fermi level in indium (as given by the X-Ray Data Booklet), with HSE06 made to match r²SCAN on InMe3 gas instead; Zn 2p3/2 at 1021.8 eV from the Fermi level in zinc (as given by the X-Ray Data Booklet), with HSE06 made to match r²SCAN on ZnMe2 gas instead. ", "known_errors": "Our lab check was on OH, water and small molecules on oxides, half of them on TiO₂. r²SCAN missed 14 measured shifts between two lines of one element in one sample by 0.30 eV on average, or 11% of their mean size (HSE06 by 0.31 eV and PBEsol by 0.29 eV), and by 1.1 at most, and had the right sign in 14 of the 14 of 0.2 eV or more. It missed 4 distances between lines of unlike elements by 0.34 eV on average, or 0.16% (HSE06 by 0.26 eV and PBEsol by 0.53 eV), and by 0.5 at most. That met our own marks. It had no case like this one, with such a species on this sort of substrate, so these values' errors may be larger. The scale of Ga, In and Zn is set in a metallic crystal, and carries over to other materials less well. On such scales r²SCAN's binding energies of gases were off from measurements by -0.1 to +0.1 eV for Sn, -1.2 to -0.3 eV for Ti, -1.1 to -0.3 eV for Cr, +0.3 to +0.4 eV for Fe and +0.2 to +0.9 eV for Co (at most 0.3%), and no other element was tested. A distance between such a line and another element's has that error too, and shifts between like compounds should be surer. On the molecules by which we chose the PAW files, r²SCAN's shifts differed on average from those of all-electron PySCF, whose whole core relaxes, by 0.18 eV for Si (7%; 6 molecules; 0.11 eV in the final-state part alone), 0.04 eV for N (1%; 8 molecules; 0.02 eV in the final-state part alone), 0.05 eV for C (1%; 10 molecules; 0.03 eV in the final-state part alone), 0.03 eV for O (2%; 8 molecules; 0.05 eV in the final-state part alone), 0.04 eV for Ga (2%; 4 molecules; 0.29 eV in the final-state part alone), 0.04 eV for In (2%; 3 molecules; 0.08 eV in the final-state part alone) and 0.14 eV for Zn (6%; 3 molecules; 0.29 eV in the final-state part alone). In tests on a few insulators and semiconductors, a line moved by 0.03 eV on average and 0.16 at most with the holes twice as far apart, at the same coverage (21 holes, in PBEsol); by 0.03 eV on average and 0.10 at most with a thicker slab (9 holes, in PBEsol); by 0.01 eV on average and 0.08 at most with a finer k-mesh (15 holes, in PBEsol); by 0.03 eV on average and 0.13 at most with a cutoff of 600 eV and exact projectors (9 holes, in r²SCAN). Between our thin slabs of one compound, the distance of the substrate's own lines from each other varies by up to about 0.4 eV (0.7 in SrTiO₃). No shift of a surface species from a free molecule was checked against measurements, and such a one also has the error of the face's vacuum level. The lines are for this coverage, and include the field of the species in the other cells. In three PBEsol tests outside metals, a quarter of the coverage moved a line by 0.14 to 0.37 eV, or 14 to 27% of the species' change to the vacuum level. A line also depends on its structure: bonds 0.02 Å shorter moved one molecule's Hf 4f by 0.22 eV.", "substrate": {"about": "Its own lines are of a hole on one atom near the clean slab's middle, which is only 5 Å under its outermost atoms, moved by their initial-state shifts to the mean of that element's atoms there.", "binding_energy_eV": {"In 3d5/2": {"r²SCAN": 448.97, "HSE06": 449.05, "PBEsol": 448.82}, "Ga 2p3/2": {"r²SCAN": 1121.72, "HSE06": 1121.84, "PBEsol": 1121.49}, "Zn 2p3/2": {"r²SCAN": 1025.85, "HSE06": 1025.97, "PBEsol": 1025.75}, "O 1s": {"r²SCAN": 534.55, "HSE06": 534.54, "PBEsol": 534.64}}, "standard_deviation_of_those_atoms'_levels_in_r²SCAN_eV": {"In": 0.35, "Ga": 0.36, "Zn": 0.21, "O": 0.43}, "electronic_permittivity_in_the_slab's_middle_in_r²SCAN": 4.0, "change_of_the_vacuum_level_from_the_clean_face's_in_r²SCAN_eV": -0.52}, "lines": [{"line": "Si 2p3/2", "atom": "Si1", "which_is": "Si in C6H18N3Si, bonded to 3 N, and to O of the surface", "atoms_like_it_with_itself": 1, "bond_lengths_ang": {"N": [1.7, 1.73, 1.76], "surface O": [1.65]}, "height_over_the_clean_face's_outermost_heavy_atom_ang": 1.1, "binding_energy_eV": {"r²SCAN": 106.41, "HSE06": 106.48, "PBEsol": 106.26}, "shifts": [{"from": "free SiH(NMe2)3's Si bonded to H and 3 N", "eV": {"r²SCAN": 0.25, "HSE06": 0.28, "PBEsol": 0.18}, "initial-state_part_in_r²SCAN_eV": 1.18, "final-state_part_in_r²SCAN_eV": -0.93}], "in_r²SCAN": {"bader_charge_without_and_with_the_hole_e": [3.1, 3.12], "species'_gain_of_bader_electrons_with_the_hole": 0.26, "correction_for_the_hole's_images_already_included_eV": 3.11}}, {"line": "N 1s", "atom": "N2", "which_is": "N in C6H18N3Si, bonded to 2 C and Si", "atoms_like_it_with_itself": 3, "bond_lengths_ang": {"C": [1.46, 1.46], "Si": [1.73]}, "hydrogen_bonds": ["accepted from O, 2.22 Å from the H"], "height_over_the_clean_face's_outermost_heavy_atom_ang": 0.9, "binding_energy_eV": {"r²SCAN": 403.53, "HSE06": 403.58, "PBEsol": 403.65}, "shifts": [{"from": "free SiH(NMe2)3's N bonded to 2 C and Si", "eV": {"r²SCAN": -0.22, "HSE06": -0.21, "PBEsol": -0.26}, "initial-state_part_in_r²SCAN_eV": 0.82, "final-state_part_in_r²SCAN_eV": -1.04}], "in_r²SCAN": {"bader_charge_without_and_with_the_hole_e": [-1.55, -1.33], "species'_gain_of_bader_electrons_with_the_hole": 0.12, "range_of_the_like_atoms'_initial-state_shifts_from_this_one_eV": [-0.23, 0.22], "correction_for_the_hole's_images_already_included_eV": 3.09}}, {"line": "C 1s", "atom": "C3", "which_is": "C in C6H18N3Si, bonded to 3 H and N", "atoms_like_it_with_itself": 6, "bond_lengths_ang": {"H": [1.09, 1.1, 1.1], "N": [1.45]}, "height_over_the_clean_face's_outermost_heavy_atom_ang": 2.8, "binding_energy_eV": {"r²SCAN": 290.74, "HSE06": 290.78, "PBEsol": 290.67}, "shifts": [{"from": "free SiH(NMe2)3's C bonded to 3 H and N", "eV": {"r²SCAN": -0.39, "HSE06": -0.36, "PBEsol": -0.44}, "initial-state_part_in_r²SCAN_eV": 0.46, "final-state_part_in_r²SCAN_eV": -0.85}], "in_r²SCAN": {"bader_charge_without_and_with_the_hole_e": [0.41, -0.76], "species'_gain_of_bader_electrons_with_the_hole": 0.1, "range_of_the_like_atoms'_initial-state_shifts_from_this_one_eV": [-0.14, 0.26], "correction_for_the_hole's_images_already_included_eV": 3.29}}, {"line": "O 1s", "atom": "O4", "which_is": "surface O bonded to Zn and Ga, and to Si of the species", "atoms_like_it_with_itself": 1, "bond_lengths_ang": {"Zn": [1.95], "Ga": [2.08], "species Si": [1.65]}, "height_over_the_clean_face's_outermost_heavy_atom_ang": -0.4, "binding_energy_eV": {"r²SCAN": 536.02, "HSE06": 535.99, "PBEsol": 536.06}, "shifts": [{"from": "the substrate's own line", "eV": {"r²SCAN": 1.47, "HSE06": 1.45, "PBEsol": 1.42}, "initial-state_part_in_r²SCAN_eV": 0.7, "final-state_part_in_r²SCAN_eV": 0.77}], "in_r²SCAN": {"bader_charge_without_and_with_the_hole_e": [-1.48, -0.88], "correction_for_the_hole's_images_already_included_eV": 2.96}}, {"line": "Ga 2p3/2", "atom": "Ga5", "which_is": "surface Ga bonded to H and 3 O", "atoms_like_it_with_itself": 1, "bond_lengths_ang": {"H": [1.55], "O": [1.84, 1.88, 1.93]}, "height_over_the_clean_face's_outermost_heavy_atom_ang": -1.0, "binding_energy_eV": {"r²SCAN": 1121.97, "HSE06": 1122.05, "PBEsol": 1121.76}, "shifts": [{"from": "the substrate's own line", "eV": {"r²SCAN": 0.25, "HSE06": 0.2, "PBEsol": 0.27}, "initial-state_part_in_r²SCAN_eV": 0.06, "final-state_part_in_r²SCAN_eV": 0.19}], "in_r²SCAN": {"bader_charge_without_and_with_the_hole_e": [1.64, 2.02], "correction_for_the_hole's_images_already_included_eV": 2.84}}], "agreement_of_the_functionals": {"shifts_whose_sign_they_agree_on": 5, "shifts_whose_sign_they_disagree_on": 0, "their_mean_span": "0.07 eV, or 14% of the shifts' mean size"}, "clean_face's_top_atoms'_binding_energies_in_r²SCAN_eV": ["O bonded to H, Ga and In, 2.7 Å deep: 535.99", "O bonded to H, Ga and In, 0.3 Å deep: 537.20", "Ga bonded to 4 O, 2.0 Å deep: 1121.90", "Ga bonded to 4 O, 2.5 Å deep: 1122.23", "O bonded to H and Ga, 0.0 Å deep: 536.09", "O bonded to H and Ga, 0.4 Å deep: 536.46", "O bonded to H and 2 Zn, 1.8 Å deep: 536.45", "O bonded to H, In and Zn, 0.5 Å deep: 535.83", "Ga bonded to 5 O, 1.8 Å deep: 1122.26"], "structure": {"about": "In Å, with z along the outward normal. The atoms with lines are numbered, and the rest of the species and the slab's nearest atoms follow.", "cell_ang": [[10.829, 0.0, 0.0], [0.318, 10.751, 0.0], [0.0, 0.0, 26.0]], "atoms": ["Si1 0.00 0.00 0.00", "N2 1.70 0.22 -0.22", "C3 -1.79 1.23 1.69", "O4 -0.78 -0.16 -1.44", "Ga5 -3.94 -0.83 -2.11", "C -1.59 -2.14 0.99", "N -0.27 -1.54 0.81", "C 0.60 -1.84 1.95", "H -1.50 -3.23 1.01", "H -2.24 -1.86 0.17", "H -2.05 -1.83 1.94", "H 1.61 -1.50 1.77", "H 0.63 -2.92 2.11", "H 0.24 -1.37 2.88", "N -0.54 1.30 0.95", "C 0.02 2.64 0.98", "H -2.26 0.26 1.57", "H -2.51 1.98 1.32", "H -1.64 1.41 2.76", "H -0.74 3.37 0.67", "H 0.87 2.72 0.30", "H 0.36 2.91 1.99", "C 2.57 0.75 0.84", "C 2.47 -0.68 -1.07", "H 1.99 1.23 1.62", "H 3.29 1.46 0.42", "H 3.16 -0.06 1.30", "H 1.90 -0.98 -1.95", "H 3.39 -0.20 -1.42", "H 2.79 -1.58 -0.51", "H -3.85 -0.75 -0.56", "H 0.05 -2.46 -0.55", "O -5.57 -1.46 -2.66", "O -3.43 0.76 -2.97", "H 2.93 -3.03 -1.73", "O -2.59 -1.99 -2.87", "Zn -1.67 1.35 -2.29", "Ga -0.70 -1.69 -2.85", "H 0.15 4.33 -0.98", "H 2.04 1.50 -2.00", "H -5.69 -1.25 -3.60", "H 0.71 0.34 -3.49", "H -3.03 2.90 -0.84", "O -2.16 2.98 -1.26", "O 0.88 4.45 -1.60", "O 0.00 -2.82 -1.48", "O 0.22 -0.40 -3.91", "O 1.87 1.65 -2.94", "O 2.85 -3.81 -2.30", "O -5.43 2.38 -1.38", "H -5.86 3.23 -1.31", "Ga -3.25 -3.59 -3.55", "Ga -4.66 2.16 -3.01", "O -4.54 -1.25 -5.40"]}, "run_times": ["the ground state of a slab in VASP, in PBEsol and then r²SCAN and then HSE06, with its answer to a field (134 atoms): 1,405 s on 16 vCPUs (AMD EPYC).", "a core hole of a slab in VASP, in PBEsol and then r²SCAN and then HSE06, 5 runs (134 atoms): 1,043 to 1,908 s each on 16 vCPUs (AMD EPYC, Intel Xeon)."]}